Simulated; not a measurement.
{"formula": "VFeCoZn", "space_group": "F-43m", "property": "orbital make-up of the electronic states", "method": {"name": "r²SCAN, with Löwdin's projections of the states", "program": "our DFT code", "known_error": "In our tests on 61 crystals, our DFT code and VASP agreed within 0.05 eV on a centre and 1 point on a share nine times in ten, but another choice of orbitals often changes a share by 10 to 60% of itself, and typically moves a centre by 0.1 eV, or by 0.3 for an early metal's d and 0.7 for a metal's p."}, "notes": ["Our DFT code projects the states on free atoms' orbitals, made orthogonal by Löwdin's method, and our own script averages over energy, so counts and shares are approximate.", "A shell's centre is the mean energy of the middle 80% of its filled states, over all its element's atoms, and its marks are the means around their 10% and 90% points. Its count includes its share of the bonds, so a formally empty shell has one too.", "In our tests against measurement (in arXiv:1505.05245 and arXiv:2007.11150), r²SCAN put the d states of Zn and Cd 1.6 to 3.2 eV too high.", "Energies are from the Fermi level, and states are counted down to −12 eV, or −17 for V 3d and Zn 3d. A shell may have gaps between its marks, so its centre is a mean and needn't be a level. Weight in a distant band can pull a mark far out, and the centre too.", "Densities of states are of both spins, and are converged to about 5%, except beside narrow peaks and in dips. Those at the Fermi level are averaged over about 0.1 eV, so beside a steep edge they take in its tail.", "The rest of the states lies in shells that aren't named, such as most elements' outer s, or in no orbital, as between the atoms. Most metals' empty p shells aren't projected on, so their neighbours' counts and shares take in part of that weight.", "The remaining notes are on the crystal's structure and ground state.", "r²SCAN puts the magnetic metals Cr, Fe and Co too low in energy beside many of their compounds, so one that has been made can seem unstable, most of all where that element is among its competing phases.", "r²SCAN can give a metal moments that are too large, or that the real one lacks, and can choose the wrong order."], "caution": "The crystal's structure or ground state is in some doubt; see the notes after the results.", "values": {"filled_shells": {"V 3d": {"electrons_per_atom": 4.1, "centre_eV": -1.91, "lower_mark_eV": -4.4, "upper_mark_eV": -0.6}, "Fe 3d": {"electrons_per_atom": 6.9, "centre_eV": -2.17, "lower_mark_eV": -4.0, "upper_mark_eV": -0.6}, "Co 3d": {"electrons_per_atom": 7.9, "centre_eV": -2.33, "lower_mark_eV": -3.9, "upper_mark_eV": -0.9}, "Zn 3d": {"electrons_per_atom": 9.9, "centre_eV": -7.24, "lower_mark_eV": -7.4, "upper_mark_eV": -6.7}}, "states_at_the_fermi_level_per_eV_per_atom": 0.4, "mean_states_per_eV_per_atom_in_ranges_from_the_fermi_level": {"−1.5 to 0 eV": 1.25, "−0.3 to 0 eV": 0.49, "0 to 0.3 eV": 0.44, "0 to 1.5 eV": 0.71}, "shares_at_the_fermi_level_percent": {"Fe 3d": 39, "Co 3d": 25, "V 3d": 20, "Zn 3d": 1, "the rest": 15}, "states_at_the_fermi_level_per_eV_per_atom_of_its_element": {"V 3d": 0.33, "Fe 3d": 0.62, "Co 3d": 0.39, "Zn 3d": 0.017}}, "structure": {"cell": {"a": 5.751}, "sites": [["V", "4a", 0, 0, 0], ["Fe", "4c", 0.25, 0.25, 0.25], ["Co", "4d", 0.75, 0.75, 0.75], ["Zn", "4b", 0.5, 0.5, 0.5]], "relaxed_in": "r²SCAN", "starting_structure": "a calculated one from the Open Quantum Materials Database"}, "ground_state": {"method": "r²SCAN", "program": "our DFT code", "energy_above_hull_meV_per_atom": 110, "magnetic_order": "antiferromagnetic"}, "notes_on_the_results": {"notes": ["Within 1.5 eV of the Fermi level the density of states, per eV and atom and averaged over about 0.1 eV, is highest (2.11) at −1.40 eV. It stays above half of that from −1.83 to −0.43 eV, which reaches beyond those 1.5 eV. Within 1.5 eV of the Fermi level it is lowest (0.34) at +0.50 eV.", "The remaining notes are on the crystal's structure and ground state.", "In its magnetic order, a distortion strains the crystal by up to 1.7%, which is averaged out in the structure that is given."]}, "run_times": {"this_property": ["Our DFT code, r²SCAN single point with density of states (8 atoms, 567 k-points, 3,072-point k-mesh for the density of states, spin-polarised): 72 s on 16 vCPUs (AMD EPYC)."]}}